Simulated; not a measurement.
{"formula": "Y3InO", "space_group": "P1", "property": "Bader charges", "method": {"name": "r²SCAN+rVV10, with Bader's analysis of the density", "program": "our DFT code", "known_error": "In our tests on over 100 crystals, our DFT code's and VASP's mean charges of an element differed by 0.01 e in the median, and by about 0.3 e at most, in perchlorates, where our DFT code's match a calculation with all the electrons."}, "notes": ["Sites are numbered by element in the order of the structure's list, and are given only where an element's atoms differ by 0.05 e or more.", "A Bader charge is not an oxidation state: in a salt it's usually smaller, and in an alloy it also counts how the atoms share the space.", "Our own script averages the atoms' charges, and gives any maximum of the density on a bond between two like atoms of a non-metal or metalloid to those atoms.", "Electrons between the atoms, as in an electride, count as an atom's unless the density has a maximum there."], "caution": "The crystal's structure or ground state is in some doubt; see the notes after the results.", "structure": {"cell": {"a": 6.412, "b": 6.562, "c": 6.817, "alpha": 91.34, "beta": 117.39, "gamma": 97.92}, "sites": [["Y", "1a", 0, 0, 0], ["Y", "1a", 0.059, 0.3958, 0.7048], ["Y", "1a", 0.2019, 0.5567, 0.261], ["Y", "1a", 0.4442, 0.0857, 0.5619], ["Y", "1a", 0.6026, 0.3065, 0.1331], ["Y", "1a", 0.8632, 0.8517, 0.4353], ["In", "1a", 0.4261, 0.8271, 0.9475], ["In", "1a", 0.6391, 0.5678, 0.7439], ["O", "1a", 0.135, 0.8705, 0.3186], ["O", "1a", 0.2328, 0.3015, 0.0593]], "relaxed_in": "r²SCAN+rVV10", "starting_structure": "a calculated one from the Alexandria database"}, "values": {"mean_charges_e": {"Y": 1.23, "In": -2.0, "O": -1.53}, "charges_of_unlike_sites_e": {"Y1": 1.54, "Y2": 1.1, "Y3": 1.13, "Y4": 1.16, "Y5": 1.27, "Y6": 1.16, "In1": -1.94, "In2": -2.05}, "mean_basin_volumes_Å3": {"Y": 22.3, "In": 42.8, "O": 14.3}, "electrons_outside_the_atoms_per_formula_unit": 0.16}, "ground_state": {"method": "r²SCAN+rVV10", "program": "our DFT code", "energy_above_hull_meV_per_atom": 83, "magnetic_order": "ferromagnetic", "kind_of_order_is_decided_in_this_method": false}, "notes_on_the_results": {"notes": ["The density has maxima away from the nuclei, whose 0.16 electrons per formula unit belong to no atom.", "The remaining notes are on the crystal's structure and ground state.", "The crystal lies 83 meV per atom above another structure of this formula, one built by analogy with a form of Pr₃InO, in space group Pm-3m.", "DFT often gives a metal weak moments that the real one lacks, so this one's may not be real."]}, "run_times": {"this_property": ["Our DFT code, r²SCAN+rVV10 single point with Bader charges, 2 runs (10 atoms, 384 k-points, spin-polarised): 4.3 to 11 min each on 16 vCPUs (Intel Xeon)."]}}